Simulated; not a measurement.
{"formula": "Cs2TcF6", "space_group": "P-3m1", "property": "lattice thermal conductivity", "of": {"temperature_K": 300}, "method": {"name": "the phonons' Boltzmann equation with three-phonon, four-phonon and isotope scattering but none by spins, and wave-like tunnelling between branches, on forces from r²SCAN", "program": "The DFT code, phono3py 4.13 and FourPhonon 1.3, with our own scripts for the force constants", "known_error": "In our test of r²SCAN near 300 K on 7 crystals with such strongly damped phonons, it was typically a factor of 1.4 from the measured value, and mostly too low. None of those was a metal or a magnet, or held hydrogen."}, "notes": ["The conductivity is a mean over directions, for the perfect lattice as it is at 0 K, whether or not that survives to this temperature.", "The force constants were fitted to the forces in 52 randomly displaced supercells, with Born charges found by perturbation theory with PBEsol+U, on the crystal as relaxed in that, with a U of 3.5 eV on Tc.", "The strongest bonds set the cubic forces' share, which says little of a loosely held atom.", "The carriers' medians are weighted by the heat that each mode carries, and that of the free path needn't be the product of the other two. These medians follow whichever modes still carry the heat, so more scattering can raise them.", "Branches are counted from the lowest at each wavevector.", "The phonons' mesh has 1,053 wavevectors, and a listed mode's share of the heat is that of all its equivalent wavevectors together. The modes nearest Γ also stand for the longer waves that the mesh misses, so their shares, and those of the lowest frequencies, depend on the mesh. The four-phonon rates are sampled at random, so the lifetime and share of a mode that is scattered mostly that way can be far off.", "Tunnelling between branches is in the conductivity, and is left out of the shares of the heat and of the medians.", "The heat capacity and the diffusivity too are the vibrations' alone.", "Tc is taken as one isotope, and the defects that radioactive decay leaves in a real crystal, which lower its conductivity, are left out.", "Wavevectors q are in the reciprocal axes of the conventional cell.", "The remaining notes are on the crystal's structure and ground state.", "r²SCAN can choose the wrong magnetic order, or give one to a crystal that really has none."], "caution": "Some of these results are doubtful; see the notes after them.", "structure": {"cell": {"a": 6.264, "c": 4.984}, "sites": [["Cs", "2d", "1/3", "2/3", 0.2972], ["Tc", "1a", 0, 0, 0], ["F", "6i", 0.1496, 0.8504, 0.7842]], "relaxed_in": "r²SCAN", "starting_structure": "a measured one from the Crystallography Open Database"}, "values": {"conductivity_W_per_m_K": 1.0, "conductivity_by_axis_W_per_m_K": {"a": 1.1, "b": 1.1, "c": 0.81}, "isotopically_pure_conductivity_W_per_m_K": 1.0, "conductivity_in_100_nm_grains_W_per_m_K": 0.93, "conductivity_by_axis_within_one_100_nm_grain_W_per_m_K": {"a": 1.0, "b": 1.0, "c": 0.74}, "frequency_below_which_heat_is_carried_in_100_nm_grains_cm-1": {"50%": 45, "90%": 191}, "percent_of_heat_by_the_lowest_three_branches_in_100_nm_grains": 61, "lattice_thermal_diffusivity_mm2_per_s": 0.53, "isochoric_heat_capacity_MJ_per_m3_K": 1.92, "heat_carriers": {"median_free_path_nm": 5.7, "median_speed_km_per_s": 1.5, "median_lifetime_ps": 3.6, "percent_of_heat_capacity_that_carries_half_the_heat": 2.8}, "frequency_below_which_heat_is_carried_cm-1": {"50%": 44, "90%": 111}, "percent_of_heat_by_frequency_cm-1": {"0 to 25": 23, "25 to 50": 36, "50 to 75": 25, "75 to 100": 5, "100 to 125": 1, "125 to 150": 0, "150 to 175": 0, "175 to 200": 1, "200 to 225": 2, "225 to 250": 2, "over 250": 5}, "percent_of_heat_by_branch": {"1": 17, "2": 23, "3": 24, "4": 6, "5": 6, "6": 7, "7 to 27": 18}, "modes_that_carry_the_most_heat": [{"branch": 3, "at": "q = (1/9, 0, 0)", "equivalent_wavevectors": 6, "frequency_cm-1": 22, "speed_km_per_s": 3.2, "lifetime_ps": 12, "percent_of_heat": 4.0}, {"branch": 2, "at": "q = (1/9, 0, 0)", "equivalent_wavevectors": 6, "frequency_cm-1": 12, "speed_km_per_s": 1.7, "lifetime_ps": 24, "percent_of_heat": 2.3}, {"branch": 3, "at": "q = (1/9, 0, 1/13)", "equivalent_wavevectors": 6, "frequency_cm-1": 25, "speed_km_per_s": 2.8, "lifetime_ps": 9.7, "percent_of_heat": 2.0}, {"branch": 3, "at": "q = (0, 0, 1/13)", "equivalent_wavevectors": 2, "frequency_cm-1": 13, "speed_km_per_s": 2.6, "lifetime_ps": 34, "percent_of_heat": 1.9}, {"branch": 3, "at": "q = (1/9, 1/9, 1/13)", "equivalent_wavevectors": 12, "frequency_cm-1": 39, "speed_km_per_s": 2.8, "lifetime_ps": 5.3, "percent_of_heat": 1.8}, {"branch": 3, "at": "q = (0, 1/9, 1/13)", "equivalent_wavevectors": 6, "frequency_cm-1": 27, "speed_km_per_s": 3.1, "lifetime_ps": 7.3, "percent_of_heat": 1.8}, {"branch": 3, "at": "q = (1/9, 1/9, 0)", "equivalent_wavevectors": 6, "frequency_cm-1": 37, "speed_km_per_s": 2.9, "lifetime_ps": 7.5, "percent_of_heat": 1.5}, {"branch": 1, "at": "q = (1/9, 0, 1/13)", "equivalent_wavevectors": 6, "frequency_cm-1": 14, "speed_km_per_s": 1.7, "lifetime_ps": 19, "percent_of_heat": 1.4}], "heat_capacity_weighted_anharmonic_linewidth_percent_of_frequency": 7.5, "that_linewidth_without_four_phonon_scattering_percent": 1.7, "cubic_forces_at_classical_thermal_displacements_percent_of_harmonic": 21, "four_phonon_percent_of_heat_carrying_phonons_scattering": 29, "tunnelling_percent_of_conductivity": 18}, "ground_state": {"method": "r²SCAN", "program": "dft", "energy_above_hull_meV_per_atom": 0, "magnetic_order": "antiferromagnetic"}, "notes_on_the_results": {"notes": ["The forces are those of the antiferromagnetic state that was calculated, at 0 K. Its spins then have less symmetry than the crystal, so the fit averages the force constants over their domains, and misses the harmonic forces by 0.5%. Heat that the spins carry is left out, and so is their scattering of phonons. That scattering would lower the lattice's part, above all where the spins are disordered. In our test at 300 K, MnF₂, MnO and MnTe, and NiO and Fe₂O₃ with a U, came out at 0.7 to 1.4 times their measured conductivities, but Cr₂O₃ at 3.4 times.", "The conductivity would be 67% higher without four-phonon scattering, and 2% lower in the relaxation-time approximation. The rise without four-phonon scattering is more than those collisions' share suggests, partly since it rests on modes with little other scattering, which are sampled coarsely.", "Our own correction for the longest sound waves, which phono3py's mesh samples poorly, gives 7% of the conductivity.", "The grains' walls are taken to scatter every phonon. The conductivity in grains includes 0.18 W/(m K) of tunnelling, which was calculated again with the walls' scattering added to the modes' widths. The values by axis within one grain include tunnelling.", "Tunnelling isn't calculated again for the mean values without four-phonon scattering and with one isotope of each element, but is held at 0.18 W/(m K).", "By the fitted force constants, the lowest optical mode at Γ is 58 cm⁻¹, moving the atoms mostly along c, with 100% of its kinetic energy on Cs; and the lowest mode of the waves that double the cell, at M, is 44 cm⁻¹, moving the atoms mostly perpendicular to c, with 43% of its kinetic energy on Cs, 29% on F and 28% on Tc. A mode can be low because its atoms are heavy, so these shares needn't show which atom is held most loosely.", "At 300 K its phonons are strongly damped. Heat then also shifts their frequencies, which is left out, and can change the value by a third or more.", "A separate calculation of its harmonic spectrum, by frozen waves, found no imaginary mode at its own wavevectors.", "The remaining notes are on the crystal's structure and ground state.", "An estimate puts this formula's other structure higher. It rests on a stored DFT result in the DFT code's r²SCAN.", "Without a U, the gap in r²SCAN of a compound with moments on an open d shell can be several times too narrow."]}, "run_times": {"this_property": ["Drawing of randomly displaced supercells: 1 s on 4 vCPUs (AMD EPYC).", "r²SCAN single point, 56 runs (spin-polarised): from 11 s (72 atoms, 2 k-points) to 77 s (90 atoms, 2×2×2 k-mesh) on 16 vCPUs (AMD EPYC), summing to 20 min.", "PBEsol+U single point (18 atoms, 36 k-points, spin-polarised): 15 s on 4 vCPUs (AMD EPYC).", "PBEsol+U single point (18 atoms, 144 k-points, spin-polarised): 12 s on 16 vCPUs (AMD EPYC).", "PBEsol+U relaxation (18 atoms, 36 k-points, spin-polarised, 5 steps): 11 s on 16 vCPUs (AMD EPYC).", "PBEsol+U single point with band energies, 2 runs (18 atoms, 144 k-points, spin-polarised): 12 s (bands at 10 k-points) and 25 s (bands at 65 k-points) on 16 vCPUs (AMD EPYC).", "PBEsol+U DFPT permittivity and Born charges with their ground state (18 atoms, 36 k-points, spin-polarised): 1.9 min on 16 vCPUs (AMD EPYC).", "phono3py and FourPhonon, phonon Boltzmann transport with three-phonon scattering and randomly sampled four-phonon processes, after a fit of force constants to given forces (9 atoms, 1,053 three-phonon q-points): 3.7 min on 16 vCPUs (Intel Xeon).", "Together these used 7.1 vCPU-hours."]}}